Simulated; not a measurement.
{"series": "Ions by the loss of Cl from MCl(PH3), in the gas", "what_changes": "the central atom, M", "about": "These values are gathered from the members' own records, and the series may have further members that aren't given here. A pair of members is compared in the methods that have both. The methods disagree on it if two put it in opposite orders, each by more than any stated margin, and it's otherwise too close to tell if one is within that margin. Signs are counted likewise. A percentage is null where the mean size is within the margin. Agreement between methods doesn't show that they're right.", "quantities": [{"quantity": "the threshold at 0 K of dissociative attachment, with the electron on what is lost, in eV"}, {"quantity": "the threshold at 0 K of dissociative ionisation, in eV", "methods_and_checks": ["A threshold is the least energy that an electron has to bring for the parts at rest, with no barrier or resonance calculated, and a negative one means that the step gives out energy. Single points in PySCF, in a triple-zeta basis with diffuse functions (quadruple zeta for CCSD(T)), on ωB97X-D3(BJ) structures, with a shared spin–orbit shift and, unless the value is vertical, zero-point energy. A member may never have been made. Each ion has the lowest form that any start reached. Other isomers weren't searched for, and may lie lower. The check that follows covers only the members that are marked as within it. On 16 measured thresholds of dissociative ionisation (of halomethanes, three hydrides and three carbonyls), ωB97M-V is off by a mean of 0.25 eV (2.1%), which passes the limit of 3% that was set beforehand, as do its trends."], "members": [{"member": "e⁻ + CuCl(PH3) → Cu(PH3)⁺ + Cl + 2 e⁻", "ωB97M-V": 10.74, "PBE0-D3(BJ)": 10.78, "r²SCAN-D4": 11.15, "B2GP-PLYP-D3(BJ)": 10.81, "CCSD(T)": 10.9}, {"member": "e⁻ + AgCl(PH3) → Ag(PH3)⁺ + Cl + 2 e⁻", "ωB97M-V": 10.05, "PBE0-D3(BJ)": 10.11, "r²SCAN-D4": 10.34, "B2GP-PLYP-D3(BJ)": 10.09, "CCSD(T)": 10.16}, {"member": "e⁻ + AuCl(PH3) → Au(PH3)⁺ + Cl + 2 e⁻", "ωB97M-V": 10.93, "PBE0-D3(BJ)": 10.99, "r²SCAN-D4": 11.19, "B2GP-PLYP-D3(BJ)": 10.96, "CCSD(T)": 10.97}, {"member": "e⁻ + BCl(PH3) → B(PH3)⁺ + Cl + 2 e⁻", "note": "BCl(PH3) has its PH3 only loosely held, 3.0 Å from B at the nearest, with no true bond. The methods disagree on the spin of BCl(PH3): the triplet is lower in PBE0-D3(BJ) and r²SCAN-D4, by up to 0.23 eV. The relaxed BCl(PH3) is taken as the singlet in every method.", "ωB97M-V": 11.67, "PBE0-D3(BJ)": 11.66, "r²SCAN-D4": 11.78, "B2GP-PLYP-D3(BJ)": 11.56, "CCSD(T)": 11.54}, {"member": "e⁻ + AlCl(PH3) → Al(PH3)⁺ + Cl + 2 e⁻", "ωB97M-V": 10.32, "PBE0-D3(BJ)": 10.37, "r²SCAN-D4": 10.48, "B2GP-PLYP-D3(BJ)": 10.27, "CCSD(T)": 10.38}, {"member": "e⁻ + GaCl(PH3) → Ga(PH3)⁺ + Cl + 2 e⁻", "ωB97M-V": 10.02, "PBE0-D3(BJ)": 10.0, "r²SCAN-D4": 10.16, "B2GP-PLYP-D3(BJ)": 9.96, "CCSD(T)": 10.01}, {"member": "e⁻ + InCl(PH3) → In(PH3)⁺ + Cl + 2 e⁻", "ωB97M-V": 9.7, "PBE0-D3(BJ)": 9.64, "r²SCAN-D4": 9.79, "B2GP-PLYP-D3(BJ)": 9.6, "CCSD(T)": 9.65}], "agreement": {"margin": 0.05, "all methods": {"on_each_member's_sign": {"agree": 7, "disagree": 0}, "on_each_pair's_order": {"agree": 19, "disagree": 0, "too_close_to_tell": 2}}, "PBE0-D3(BJ) against ωB97M-V": {"on_each_member's_sign": {"agree": 7, "disagree": 0}, "on_each_pair's_order": {"agree": 20, "disagree": 0, "too_close_to_tell": 1}, "mean_difference": 0.0171, "mean_absolute_difference_as_percent_of_the_mean_size": 0.4, "mean_absolute_difference_in_changes_between_members_as_percent_of_their_mean_size": 6.9}, "r²SCAN-D4 against ωB97M-V": {"on_each_member's_sign": {"agree": 7, "disagree": 0}, "on_each_pair's_order": {"agree": 19, "disagree": 0, "too_close_to_tell": 2}, "mean_difference": 0.209, "mean_absolute_difference_as_percent_of_the_mean_size": 2.0, "mean_absolute_difference_in_changes_between_members_as_percent_of_their_mean_size": 17.1}, "B2GP-PLYP-D3(BJ) against ωB97M-V": {"on_each_member's_sign": {"agree": 7, "disagree": 0}, "on_each_pair's_order": {"agree": 20, "disagree": 0, "too_close_to_tell": 1}, "mean_difference": -0.0257, "mean_absolute_difference_as_percent_of_the_mean_size": 0.6, "mean_absolute_difference_in_changes_between_members_as_percent_of_their_mean_size": 10.8}, "CCSD(T) against ωB97M-V": {"on_each_member's_sign": {"agree": 7, "disagree": 0}, "on_each_pair's_order": {"agree": 20, "disagree": 0, "too_close_to_tell": 1}, "mean_difference": 0.0257, "mean_absolute_difference_as_percent_of_the_mean_size": 0.8, "mean_absolute_difference_in_changes_between_members_as_percent_of_their_mean_size": 15.0}}}, {"quantity": "the threshold at 0 K of dissociative attachment, with the electron on what remains, in eV"}]}